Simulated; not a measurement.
{"formula": "Ca2MnAl2Si4BO16", "space_group": "P-1", "property": "band gap", "method": {"name": "HSE06, without phonons or spin–orbit coupling", "program": "dft", "known_error": "In our tests on 44 magnetic insulators of 3d metals, HSE06 missed the measured gap, mostly an edge of absorption, by 0.7 eV on average, and was usually too wide."}, "notes": ["Whether the gap is direct is judged in the zone of the magnetic cell, which is twice as large as the crystal's primitive cell and folds its bands.", "HSE06 can hold up moments and open a false gap in a compound that is really a metal, as many with one d electron or a mixed valence are.", "The remaining notes are on the crystal's structure and ground state.", "r²SCAN+U can choose the wrong magnetic order, or give one to a crystal that really has none."], "values": {"band_gap_eV": 1.4, "gap_type": "direct", "least_direct_gap_eV": 1.4, "sizes_of_the_largest_moments_within_atomic_spheres_μB": {"Mn": 4.13, "O": 0.74}}, "structure": {"cell": {"a": 7.167, "b": 8.994, "c": 9.205, "alpha": 88.15, "beta": 76.69, "gamma": 82}, "sites": [["Ca", "2i", 0.1863, 0.4227, 0.1025], ["Ca", "2i", 0.245, 0.8894, 0.6605], ["Mn", "2i", 0.2277, 0.6132, 0.4135], ["Al", "2i", 0.0519, 0.2417, 0.7999], ["Al", "2i", 0.353, 0.076, 0.9351], ["Si", "2i", 0.2173, 0.2636, 0.4497], ["Si", "2i", 0.2183, 0.9765, 0.2765], ["Si", "2i", 0.3006, 0.507, 0.7489], ["Si", "2i", 0.3587, 0.7318, 0.9826], ["B", "2i", 0.4644, 0.2111, 0.6333], ["O", "2i", 0.0203, 0.9357, 0.2467], ["O", "2i", 0.0619, 0.3111, 0.6041], ["O", "2i", 0.1003, 0.1848, 0.993], ["O", "2i", 0.1225, 0.4276, 0.8501], ["O", "2i", 0.1369, 0.1299, 0.3745], ["O", "2i", 0.2071, 0.6812, 0.1309], ["O", "2i", 0.2273, 0.6342, 0.6405], ["O", "2i", 0.2375, 0.4018, 0.3374], ["O", "2i", 0.2849, 0.8841, 0.9002], ["O", "2i", 0.3276, 0.1423, 0.7444], ["O", "2i", 0.3246, 0.8551, 0.3815], ["O", "2i", 0.3794, 0.0032, 0.1273], ["O", "2i", 0.3924, 0.5844, 0.8712], ["O", "2i", 0.4255, 0.1881, 0.4848], ["O", "2i", 0.4338, 0.2558, 0.9819], ["O", "2i", 0.4631, 0.3747, 0.6583]], "relaxed_in": "r²SCAN+U (U = 1.7 eV on Mn)", "starting_structure": "a calculated one from the Materials Project"}, "ground_state": {"method": "r²SCAN+U", "program": "dft", "energy_above_hull_meV_per_atom": 77, "band_gap_eV": 0.26, "magnetic_order": "antiferromagnetic"}, "run_times": {"this_property": ["HSE06 single point with band energies, 2 runs (104 atoms, 6 k-points, spin-polarised): 3.2 min (bands at 3 k-points) and 4.7 min (bands at 7 k-points) on 32 vCPUs (Intel Xeon)."]}}